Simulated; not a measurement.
{"formula": "BaLaAu2Sn2", "space_group": "P-3m1", "property": "plasma frequency and Fermi velocity", "method": {"name": "r²SCAN", "program": "The DFT code and BoltzTraP2 26.3.1", "known_error": "In our tests on 28 metals, its plasma frequencies missed the measured ones by 13% in the median and were mostly too high, most of all in the magnets Fe and FeSn, at 1.7 and 2.6 times the measured."}, "notes": ["BoltzTraP2 interpolated the bands from 1027 irreducible k-points. The sums over the Fermi surface are at 300 K, without spin–orbit coupling. The plasma frequency is Drude's, unscreened. All electrons are taken to have one mean free path λ, which isn't calculated. Correlations that make electrons heavier are left out.", "These are the figures of the magnetic order that is given, and can change much with that order."], "caution": "The crystal's structure or ground state is in some doubt; see the notes after the results.", "structure": {"cell": {"a": 4.801, "c": 8.738}, "sites": [["Ba", "1a", 0, 0, 0], ["La", "1b", 0, 0, 0.5], ["Au", "2d", "1/3", "2/3", 0.2902], ["Sn", "2d", "1/3", "2/3", 0.7242]], "relaxed_in": "r²SCAN", "starting_structure": "a calculated one from the Alexandria database"}, "values": {"plasma_frequency_eV": 2.55, "rms_fermi_velocity_1e5_m_per_s": 4.16, "resistivity_times_mean_free_path_1e-16_ohm_m2": 35.5, "lowest_plasma_frequency_eV": 2.15, "highest_plasma_frequency_eV": 2.72, "resistivity_times_mean_free_path_along_best_axis_1e-16_ohm_m2": 33.0, "resistivity_times_mean_free_path_along_worst_axis_1e-16_ohm_m2": 41.6, "spin_polarisation_of_current_percent": -28}, "ground_state": {"method": "r²SCAN", "program": "dft", "energy_above_hull_meV_per_atom": 15, "magnetic_order": "ferromagnetic", "kind_of_order_is_decided_in_this_method": false}, "notes_on_the_results": {"notes": ["The plasma frequency is 2.72 eV in the ab plane and 2.15 along c, with a root mean square of 2.55.", "The resistivity times λ is 33.0 × 10⁻¹⁶ Ω m² in the ab plane and 41.6 along c, with a harmonic mean of 35.5.", "The mean plasma frequency is 1.53 eV for the majority spin and 2.04 eV for the minority spin, which add in squares. In these sums the two spins have 0.12 and 0.30 states per eV and atom, with root-mean-square velocities of 4.63 and 3.96 × 10⁵ m/s. With one relaxation time, the current's spin polarisation is 28%, in favour of the minority spin.", "The remaining notes are on the crystal's structure and ground state.", "The magnetic order is undecided, since a rougher run with opposed spins, which are slight within the atomic spheres, ended near or below parallel spins and wasn't followed up. DFT often gives a metal weak moments that the real one lacks, so this one's may not be real."]}, "run_times": {"this_property": ["r²SCAN single point with band energies, 7 runs (6 atoms, 576 k-points, spin-polarised): from 12 s (bands at 54 k-points) to 34 s (bands at 1,027 k-points) on 16 vCPUs (AMD EPYC), summing to 2.3 min.", "BoltzTraP2, band interpolation and Boltzmann transport, 4 runs (6 atoms): from 5 s (11 bands, 54 irreducible k-points) to 12 s (12 bands, 1,027 irreducible k-points) on 4 vCPUs (AMD EPYC), summing to 29 s.", "Together these used 39 vCPU-minutes."]}}